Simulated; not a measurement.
{"formula": "CeAs", "space_group": "Fm-3m", "property": "magnetic moments under pressure", "method": {"name": "r²SCAN+rVV10, from cells of slightly less and more volume with the shape and atoms relaxed, at 0 K", "program": "dft", "known_error": "In our tests of r²SCAN on three strongly magnetic metals, the net moment's fall with pressure was within 12% of the measured one in two of them, but three times too small in YFe₂, and in 29 crystals whose d ln m/d ln V was 1 or more, another meta-GGA found no magnetic order in half, and typically differed by a factor of two in the rest."}, "notes": ["The remaining notes are on the crystal's structure and ground state.", "r²SCAN leaves the 4f electron of trivalent Ce at the Fermi level, which can make an insulator a metal. A partly filled 4f shell has several states in r²SCAN, and a calculation can end in one that is up to 0.1 eV per atom above the lowest.", "r²SCAN+rVV10 can give a metal moments that are too large, or that the real one lacks, and can choose the wrong order."], "caution": "The crystal's structure or ground state is in some doubt; see the notes after the results.", "structure": {"cell": {"a": 6.054}, "sites": [["Ce", "4a", 0, 0, 0], ["As", "4b", 0.5, 0.5, 0.5]], "relaxed_in": "r²SCAN+rVV10", "starting_structure": "a measured one from the Crystallography Open Database"}, "values": {"log_moment_slope_with_log_volume": 0.92, "hydrostatic_bulk_modulus_GPa": 63.3}, "ground_state": {"method": "r²SCAN+rVV10", "program": "dft", "energy_above_hull_meV_per_atom": 0, "magnetic_order": "ferromagnetic", "kind_of_order_is_decided_in_this_method": false}, "notes_on_the_results": {"notes": ["With 2% less and more volume (steps of 0.02 in ln V), and the shape and atoms relaxed, in the same magnetic order, the pressure changes by +1.32 and −1.21 GPa, which is a bulk modulus of 63.3 GPa.", "The integral of the spin density's size, which is 0.51 μB per atom, changes by −1.85% when squeezed and by +1.83% when stretched, so d ln m/d ln V is 0.92. The net moment changes by −0.014 and +0.014 μB per formula unit.", "The remaining notes are on the crystal's structure and ground state.", "The magnetic order is undecided, since the lowest states are too close to rank with confidence."]}, "run_times": {"this_property": ["r²SCAN+rVV10 relaxation in a fixed cell, 3 runs (2 atoms, 16×16×16 k-mesh, spin-polarised, 1 step): 14 to 20 s each on 16 vCPUs (AMD EPYC), summing to 48 s."]}}